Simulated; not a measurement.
{"formula": "Cs2(UO2)2(SeO4)3", "space_group": "P-42_1m", "property": "electric field gradients and quadrupole couplings", "method": {"name": "r²SCAN", "program": "dft", "known_error": "In our tests on 74 crystals, 83 quadrupole couplings of various elements lay typically 10% from the measured ones, and within 25% four times in five, though small ones can be far off."}, "notes": ["The gradients are for atoms at rest. Vzz is the tensor's principal value of largest size. A coupling is the size of eQVzz/h, for the isotope's tabulated quadrupole moment Q (Stone, IAEA, INDC(NDS)-0833, 2021). A site's number counts its element's sites in the structure's order. The gradients are calculated with harder PAW data than usual, which can change the gradients at elements other than U by about a tenth.", "Spin–orbit coupling is left out, which can move the gradients at and beside U. In our tests it moved some heavy elements' by next to nothing, and Bi's in Bi₂Se₃ by over half.", "The remaining notes are on the crystal's structure and ground state.", "Where empty 5f levels set the gap, that in r²SCAN can be far narrower than a hybrid functional's, and we haven't tested it against measurement.", "With spin–orbit coupling a gap in r²SCAN is usually too narrow, so it needn't be nearer the real one than the gap without."], "caution": "Some of these results are doubtful; see the notes after them.", "structure": {"cell": {"a": 9.937, "c": 8.285}, "sites": [["Cs", "2a", 0, 0, 0], ["Cs", "2c", 0, 0.5, 0.1566], ["U", "4e", 0.1972, 0.6972, 0.6502], ["Se", "2b", 0, 0, 0.5], ["Se", "4e", 0.3306, 0.8306, 0.2516], ["O", "4e", 0.1155, 0.6155, 0.4883], ["O", "4e", 0.2302, 0.7302, 0.1578], ["O", "4e", 0.2786, 0.7786, 0.8143], ["O", "4e", 0.3183, 0.8183, 0.4497], ["O", "8f", 0.0101, 0.3003, 0.8001], ["O", "8f", 0.0829, 0.1005, 0.3787]], "relaxed_in": "r²SCAN", "starting_structure": "a measured one from the Crystallography Open Database"}, "values": {"sites": {"Cs1": {"Vzz_1e21_V_per_m2": -2.86, "asymmetry": 0.0, "isotope": "133Cs", "quadrupole_coupling_size_MHz": 0.237, "highest_NQR_line_MHz": 0.051}, "Cs2": {"Vzz_1e21_V_per_m2": 0.49, "asymmetry": 0.97, "isotope": "133Cs", "quadrupole_coupling_size_MHz": 0.04, "highest_NQR_line_MHz": 0.008}, "U": {"Vzz_1e21_V_per_m2": 99.3, "asymmetry": 0.04, "Vzz_axis": "towards a neighbouring O"}, "Se1": {"Vzz_1e21_V_per_m2": 0.74, "asymmetry": 0.0}, "Se2": {"Vzz_1e21_V_per_m2": -6.7, "asymmetry": 0.13}, "O1": {"Vzz_1e21_V_per_m2": 0.21, "asymmetry": 0.31, "isotope": "17O", "quadrupole_coupling_size_MHz": 0.128, "highest_NQR_line_MHz": 0.038}, "O2": {"Vzz_1e21_V_per_m2": 18.1, "asymmetry": 0.08, "isotope": "17O", "quadrupole_coupling_size_MHz": 11.2, "highest_NQR_line_MHz": 3.35}, "O3": {"Vzz_1e21_V_per_m2": 0.65, "asymmetry": 0.48, "isotope": "17O", "quadrupole_coupling_size_MHz": 0.405, "highest_NQR_line_MHz": 0.117}, "O4": {"Vzz_1e21_V_per_m2": 16.9, "asymmetry": 0.01, "isotope": "17O", "quadrupole_coupling_size_MHz": 10.5, "highest_NQR_line_MHz": 3.14}, "O5": {"Vzz_1e21_V_per_m2": 16.6, "asymmetry": 0.11, "isotope": "17O", "quadrupole_coupling_size_MHz": 10.3, "highest_NQR_line_MHz": 3.07}, "O6": {"Vzz_1e21_V_per_m2": 17.1, "asymmetry": 0.13, "isotope": "17O", "quadrupole_coupling_size_MHz": 10.6, "highest_NQR_line_MHz": 3.16}}}, "ground_state": {"method": "r²SCAN", "program": "dft", "energy_above_hull_meV_per_atom": 0, "magnetic_order": "none"}, "notes_on_the_results": {"notes": ["Among the atoms of U, Vzz lies along 4 different directions.", "Where the asymmetry is near 1, Vzz's sign and axis say little.", "The remaining notes are on the crystal's structure and ground state.", "The ground state's band edges weren't searched for again with spin–orbit coupling, so its gap with that may be too wide."]}, "run_times": {"this_property": ["r²SCAN single point with electric field gradients (46 atoms, 54 k-points, 800 eV cutoff): 2.1 min on 16 vCPUs (AMD EPYC)."]}}